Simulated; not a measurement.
{"formula": "Pd2InSb", "space_group": "P-6m2", "property": "optical response and colour of a metal", "method": {"name": "r²SCAN", "program": "dft", "known_error": "In our tests on 21 metals, its reflectance near 633 nm missed the measured one by 4 percentage points in the median, but by 19 to 28 in copper, TiN and AuAl₂, and in an earlier test by 38 in VN."}, "notes": ["The spectrum is that of independent particles, without local fields or spin–orbit coupling. The free electrons' damping isn't calculated, but taken as 0.1 eV. The transitions between bands are smeared by 0.1 eV, and their lifetimes, which would smooth peaks and dips, are left out.", "A reflectance is a flat surface's at normal incidence, and the colour is that of its mirror reflection in daylight. They and ε are means over polarisations. The film is free-standing and has that mean ε, and the sunlight is AM1.5G. The sphere is far smaller than the wavelength, and a value for a range is a mean over photon energy. The dip is the lowest clear local minimum from 390 to 750 nm, and its place is only rough.", "The lowest plasmon is taken as the first energy at which ε₁ rises through zero with an ε₂ under 2, or under 5 if that zero is sharp. The strongest peak of energy loss can lie far higher. Over 8 eV ε₁ often grazes zero, so the plasmon can be many eV wide, and another zero could have counted. Its energy hasn't been tested against measurement."], "values": {"unscreened_plasma_energy_of_free_electrons_eV": 6.51, "least_unscreened_plasma_energy_over_polarisations_eV": 4.71, "polarisation_of_plasmon_and_onset": "across c", "lowest_plasmon_eV": 13.49, "interband_onset_eV": null, "reflectance_percent": {"450 nm": 58, "550 nm": 58, "633 nm": 53, "650 nm": 52}, "permittivity_at_633_nm": {"ε1": -2.5, "ε2": 14}, "dip_in_reflectance": {"wavelength_nm": 650, "reflectance_percent": 52}, "interband_ε2": {"0.5 eV": 19, "0.75 eV": 23, "1 eV": 34, "1.25 eV": 23, "1.5 eV": 15, "2 eV": 14, "3 eV": 10, "5 eV": 6.5}, "plasmonic_quality_−ε1/ε2_at_633_nm": 0.18, "colour_CIELAB": {"L*": 80, "a*": -2, "b*": -1, "C*": 3}, "sunlight_absorbed_by_an_opaque_piece_percent": 35, "daylight_through_a_10_nm_film_percent": 29, "width_of_hyperbolic_range_eV": 0.0, "absorption_of_a_small_sphere_in_water_um2_per_um3": {"400 to 700 nm": 17, "700 to 1350 nm": 5.7}, "mean_interband_ε2_from_800_to_2500_nm": 23}, "structure": {"cell": {"a": 4.095, "c": 5.567}, "sites": [["Pd", "2g", 0, 0, 0.2537], ["In", "1c", "1/3", "2/3", 0], ["Sb", "1f", "2/3", "1/3", 0.5]], "relaxed_in": "r²SCAN", "starting_structure": "a calculated one, made by putting other elements into a structure from the Materials Project or the Crystallography Open Database and relaxing it with the learned potential PET-OMat"}, "ground_state": {"method": "r²SCAN", "program": "dft", "energy_above_hull_meV_per_atom": 32, "magnetic_order": "none"}, "notes_on_the_results": {"notes": ["The free electrons' plasma energy is 6.51 eV (7.2 across c and 4.7 along c). The plasmon is given for light polarised across c, where the crystal conducts best. That polarisation's ε₁ first rises through zero at 9.77 eV, but with an ε₂ of 2.0 that is too damped to count as a plasmon. With such a loss a zero counts only if its width is under a fifth of its energy, and this one's width is 5.81 eV. The lowest zero that is sharp, or has little loss, is the plasmon at 13.49 eV.", "Up to 8 eV, the mean ε₂ of the transitions between bands has local peaks of 34 at 1.0 eV and 16 at 2.5 eV. For light polarised across c, the ε₂ of the transitions between bands is already over 1 at 0.3 eV, the lowest energy that is looked at, so no onset is given. A clear window, in which it stays under 1 just above the plasmon, is looked for only where the plasmon lies under 5 eV.", "At 633 nm, by axis, ε is −8.3 + 17i across c and 9.2 + 8.3i along c. Depending on the polarisation, it reflects 62% across c and 34% along c, a contrast of 28 points.", "The absorption of a small sphere of it in water has no strong, clear peak between 0.5 and 5 eV, but rises to 77 μm² per μm³ by 5 eV. The sphere's plasmon needs ε₁ near −3.5 and a small ε₂.", "From 2.97 eV to 4.05 eV, ε₁ is negative for one polarisation and positive for another, and that is the widest of several such stretches. But to count as hyperbolic it has to be larger in size than ε₂ in both, and no such range is 0.05 eV wide. Within that stretch it comes nearest at 3.72 eV, where ε is −2.9 + 7.2i across c and 0.81 + 12i along c.", "The remaining notes are on the crystal's structure and ground state.", "Another structure of this formula, one from Alexandria in space group P2_1/c, lies 26 meV per atom below the crystal."]}, "run_times": {"this_property": ["r²SCAN single point with independent-particle optics (4 atoms, 968 k-points, 68 bands, k·p interpolation between the k-points): 50 s on 4 vCPUs (AMD EPYC)."]}}